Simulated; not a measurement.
{"formula": "NaCo(HCO2)3", "space_group": "C2", "property": "magnetic ground state among collinear orders", "method": {"name": "r²SCAN+U (U = 2.3 eV on Co)", "program": "dft", "known_error": "On oxides and halides with a U in our tests, it told rightly whether a magnet has a net moment or is an antiferromagnet in 158 of 184, missed measured ordered moments by 0.3 μB on average, and gave an order to 10 of 11 that really have none. Its competing phases and elements may have used any of our builds. Put on one zero, their energies agreed within 0.13 meV per atom in nine of ten, but about one magnetic run in fifty ended in another state."}, "notes": ["The moments are spins alone, and a site's is that within a sphere whose radius is about 0.4 of its atom's shortest bond.", "In our tests on oxides, the gap in r²SCAN with a U missed measured ones by 0.5 eV on average, and was about as often too wide as too narrow."], "caution": "Some of these results are doubtful; see the notes after them.", "structure": {"cell": {"a": 12.611, "b": 8.987, "c": 8.843, "beta": 133.48}, "sites": [["Na", "4c", 0.0889, 0, 0.237], ["Co", "4c", 0.0958, 0.3188, 0.4367], ["H", "2a", 0, 0.4486, 0], ["H", "2b", 0, 0.9117, 0.5], ["H", "4c", 0.0088, 0.6587, 0.7693], ["H", "4c", 0.2127, 0.4022, 0.9903], ["C", "2a", 0, 0.3255, 0], ["C", "2b", 0, 0.0348, 0.5], ["C", "4c", 0.1116, 0.6518, 0.3578], ["C", "4c", 0.2303, 0.4015, 0.8837], ["O", "4c", 0.0374, 0.2601, 0.156], ["O", "4c", 0.0538, 0.0964, 0.4388], ["O", "4c", 0.1186, 0.3649, 0.696], ["O", "4c", 0.1485, 0.9346, 0.0477], ["O", "4c", 0.1661, 0.532, 0.4569], ["O", "4c", 0.1811, 0.7665, 0.3892]], "relaxed_in": "r²SCAN+U (U = 2.3 eV on Co)", "starting_structure": "a calculated one from the Alexandria database"}, "values": {"magnetic_order": "antiferromagnetic", "kind_of_order_is_decided_in_this_method": true, "net_moment_μB_per_formula_unit": 0.0, "site_moments_μB": {"Co": [2.64, -2.64]}, "list_of_orders": [{"order": "the ground state's order (spins opposed in all of the Co–Co pairs at 3.29 Å, none at 5.53 Å and all at 6.31 Å)", "energy_meV_per_magnetic_atom": -2.2}, {"order": "spins opposed in all of the Co–Co pairs at 3.29 Å, half at 5.53 Å and all at 6.31 Å", "energy_meV_per_magnetic_atom": -2.1}, {"order": "spins opposed in all of the Co–Co pairs at 3.29 Å, all at 5.53 Å and all at 6.31 Å", "energy_meV_per_magnetic_atom": -2.0}, {"order": "spins opposed in none of the Co–Co pairs at 3.29 Å, none at 5.53 Å and all at 6.31 Å", "energy_meV_per_magnetic_atom": -1.1}, {"order": "parallel spins", "energy_meV_per_magnetic_atom": 0}]}, "ground_state": {"method": "r²SCAN+U", "program": "dft", "energy_above_hull_meV_per_atom": 120}, "notes_on_the_results": {"notes": ["By their coarse meshes of k-points, the list's energies can be several meV off.", "The lowest calculated mixture of competing phases rests on the fitted energy of Co, with which that metal's compounds are usually off by 0.1 eV for each of its atoms, and seldom by over 0.3. Alloys and other metal-rich compounds of Co are left out in r²SCAN+U, and one of them might lower the mixture.", "Spins are opposed in all of the Co–Co pairs at 3.29 Å. The spins form alternating (210) layers, 2.0 Å apart.", "This is the lowest state found from 13 collinear starts. The list's distances and energies, per Co, are from rougher runs with fewer k-points, on the structure relaxed from parallel spins. With the full k-points, and relaxed only where that promised a gain, this state lies 2.2 meV per Co below parallel spins. Relaxing this order promised next to no gain, so its structure is the one to which the parallel start relaxed. The list leaves out further states, from −1.1 up.", "The electrons with a U may settle in several states, and this is the lowest that a search found in this cell."]}}